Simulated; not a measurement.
{"material": "amorphous Zr₆₆Ta₃₄ oxide", "family": "amorphous high-κ oxides", "design": {"base": "Zr", "second": "Ta", "second_percent": 34, "third": null, "third_percent": 0, "fourth": null, "fourth_percent": 0, "nitrogen": 0}, "nominal_atomic_percent": {"O": 68.45, "Ta": 10.73, "Zr": 20.82}, "method": "One cell of this glass, which learned potentials quenched from the melt and DFT then relaxed. One cell's values scatter about the glass's. Springs kept the hot anions from pairing. So fast a quench leaves more disorder than a real glass has, and the composition may really crystallise or unmix. VASP then calculated the cells in r²SCAN+rVV10 at one k-point, without spin. A cell counts as relaxed if no force is over 0.15 eV/Å. A learned potential proposes how the ions follow a strain or a field, and directions in which it slides are pinned. That can leave one cell's modulus a fifth too high. The moduli are Voigt's averages, an upper bound. Neighbours are counted within 1.32 times the cation's usual distance to its three nearest anions, and their means are over the cations. The mean bond length averages each kind of bond's median. The formation energy is from the elements' crystals and molecules, whose runs had their own cutoff and k-meshes, with no correction. The electrons' responses are plain r²SCAN's. The spectrum is of independent electrons on a finer mesh, with the empty bands raised by HSE06's shift. Tauc's line is fitted where α is 30,000 to 200,000 per cm, and no gap is given where it ends well below the cells' lowest transitions. The index is at 633 nm, from ε∞ in a finite field, with that spectrum's dispersion.", "check_against_measurements": {"summary": "Against measurements on dense films and bulk glasses of oxides and oxynitrides, this method's mean error, and its root-mean-square error in a change, were: density 1% low and 5% (45 cases); Young's modulus 18% low and 21% (29 cases); index 1% high and 3% (34 cases); dielectric constant κ 3% low and 37% (76 cases); Tauc gap 13% low and 23% (31 cases, and 1 with no value). Over amorphous materials of all sorts, they were 1% high and 2% for 50 bond lengths, and 1% high and 13% for 53 coordination numbers. No formation energy or thermal conductivity was compared.", "properties": {"density": {"bar": "met", "least_change_taken_as_resolved": "12%"}, "Young's modulus": {"bar": "missed, with an error in a change of 21% (23% among films), against a bar of 11% and 64% for predicting no change", "least_change_taken_as_resolved": "26%"}, "refractive index": {"bar": "missed, with an error in a change of 4.1% among films, against a bar of 3.5% and 19% for predicting no change", "least_change_taken_as_resolved": "7%"}, "dielectric constant κ": {"bar": "missed, with an error in a change of 37% (45% among films), against a bar of 15% and 90% for predicting no change", "least_change_taken_as_resolved": "57%"}, "Tauc gap": {"bar": "missed, with an error in a change of 23%, against a bar of 9% and 39% for predicting no change", "least_change_taken_as_resolved": "26%"}, "mean bond length": {"bar": "missed, with an error in a change of 2.7% among films, against a bar of 2% and 22% for predicting no change", "least_change_taken_as_resolved": "4%"}, "mean coordination number": {"bar": "missed, with an error in a change of 13% (15% among films), against a bar of 10% and 69% for predicting no change", "least_change_taken_as_resolved": "17%"}}}, "known_limit": "In the comparison with measurements, five of nine films with much La or Zr had a calculated κ of 1.6 to 1.8 times the measured one, though two of LaLuO₃ had a third too little. So a rise in κ that comes from adding either may not be real.", "atoms_in_the_cell": {"O": 70, "Ta": 12, "Zr": 20}, "density_g_per_cm3": 6.398, "youngs_modulus_gpa": 114.556, "mean_coordination": 6.25, "mean_bond_length_angstrom": 2.07, "formation_energy_ev_per_atom": -3.394, "bulk_modulus_gpa": 101.464, "shear_modulus_gpa": 43.663, "failures": [], "structure_from_the_learned_potential": {"cubic_cell_side_angstrom": 11.061, "positions_angstrom": {"O": [[6.868, 3.922, 5.555], [5.732, 9.231, 6.311], [1.452, 9.048, 6.601], [0.276, 0.382, 0.575], [0.831, 5.869, 0.997], [0.796, 2.766, 5.391], [6.078, 6.315, 2.367], [9.399, 10.236, 1.378], [7.686, 3.307, 9.837], [1.986, 2.244, 2.385], [10.538, 9.094, 3.933], [3.538, 4.9, 1.624], [2.824, 7.594, 4.897], [8.548, 10.382, 5.603], [11.033, 3.842, 2.755], [2.025, 7.235, 9.718], [10.132, 7.719, 9.114], [8.55, 5.747, 8.385], [9.15, 5.269, 4.1], [0.015, 0.545, 6.531], [5.137, 6.11, 5.334], [9.515, 6.294, 0.141], [9.003, 0.493, 9.672], [0.309, 5.385, 9.14], [5.618, 5.637, 8.199], [7.835, 9.987, 3.312], [0.223, 8.624, 0.401], [2.267, 1.656, 8.091], [1.57, 8.291, 2.73], [4.152, 4.883, 10.121], [9.229, 2.291, 4.832], [4.575, 7.28, 10.562], [4.176, 0.717, 10.235], [5.491, 3.735, 3.488], [2.413, 4.879, 4.131], [4.18, 3.75, 6.191], [2.729, 5.083, 8.002], [10.015, 7.66, 6.076], [5.525, 2.686, 8.733], [0.579, 10.315, 9.015], [5.096, 1.175, 6.431], [7.869, 4.532, 2.204], [10.684, 0.673, 3.332], [8.417, 8.752, 10.744], [3.771, 7.342, 1.992], [4.397, 9.627, 4.049], [9.665, 3.418, 0.709], [6.228, 9.621, 1.08], [8.113, 1.589, 7.325], [0.975, 6.01, 6.095], [3.684, 2.102, 4.235], [5.8, 3.964, 0.551], [7.455, 7.078, 5.285], [0.258, 6.341, 3.54], [7.153, 7.976, 8.421], [3.711, 10.01, 1.047], [2.048, 10.667, 2.995], [8.544, 7.583, 2.601], [6.299, 0.107, 8.482], [10.045, 4.381, 6.518], [6.839, 1.172, 4.723], [2.523, 11.059, 5.601], [3.966, 7.457, 7.37], [6.78, 1.159, 11.016], [6.793, 6.012, 10.622], [10.813, 2.684, 8.516], [3.411, 10.3, 7.827], [4.925, 1.395, 1.895], [1.492, 3.116, 10.826], [8.103, 1.581, 2.3]], "Ta": [[8.675, 0.831, 3.868], [0.26, 6.888, 10.526], [3.62, 6.519, 9.062], [8.154, 7.043, 9.704], [5.036, 5.985, 0.913], [3.342, 9.152, 2.625], [1.431, 10.813, 7.451], [5.937, 4.33, 9.555], [7.952, 9.065, 1.598], [5.419, 2.753, 5.212], [7.501, 1.432, 9.161], [5.194, 0.152, 0.595]], "Zr": [[3.624, 9.259, 5.959], [1.412, 3.532, 8.946], [10.206, 10.09, 10.39], [7.039, 5.298, 4.059], [6.802, 11.029, 6.416], [4.188, 1.068, 8.272], [0.325, 2.361, 1.17], [10.033, 2.296, 6.726], [9.762, 5.289, 2.047], [3.875, 3.019, 2.428], [6.102, 7.207, 6.816], [7.688, 3.007, 0.942], [3.279, 5.547, 5.905], [0.756, 7.853, 5.014], [0.283, 10.003, 2.24], [8.716, 8.544, 4.652], [10.316, 6.141, 7.502], [2.12, 6.174, 2.56], [0.037, 4.567, 4.716], [1.747, 1.314, 4.301]]}}, "structure_relaxed_by_dft": {"cubic_cell_side_angstrom": 10.991, "positions_angstrom": {"O": [[6.844, 3.896, 5.556], [5.853, 9.103, 6.304], [1.518, 8.981, 6.523], [0.335, 0.345, 0.549], [0.761, 5.827, 0.948], [0.851, 2.824, 5.407], [6.069, 6.332, 2.338], [9.348, 10.163, 1.389], [7.629, 3.339, 9.785], [2.001, 2.151, 2.402], [10.471, 9.089, 3.868], [3.487, 4.835, 1.621], [2.86, 7.641, 4.733], [8.574, 10.38, 5.503], [0.048, 3.873, 2.728], [1.931, 7.19, 9.586], [9.968, 7.639, 8.994], [8.171, 6.132, 7.91], [9.102, 5.208, 4.093], [0.181, 0.552, 6.265], [5.16, 6.078, 5.35], [9.356, 6.271, 0.097], [8.97, 0.594, 9.677], [0.182, 5.314, 9.047], [5.493, 5.527, 8.167], [7.728, 9.899, 3.266], [0.188, 8.558, 0.353], [2.259, 1.62, 8.066], [1.541, 8.196, 2.619], [4.028, 4.835, 10.078], [9.218, 2.316, 4.755], [4.497, 7.223, 10.508], [4.101, 0.719, 10.218], [5.471, 3.716, 3.47], [2.401, 4.884, 4.136], [4.168, 3.704, 6.191], [2.661, 5.042, 7.945], [9.962, 7.716, 6.019], [5.517, 2.614, 8.69], [0.482, 10.234, 8.85], [5.107, 1.129, 6.397], [7.803, 4.523, 2.187], [10.657, 0.743, 3.221], [8.371, 8.751, 10.631], [3.74, 7.253, 1.996], [4.491, 9.599, 4.072], [9.611, 3.406, 0.728], [6.174, 9.469, 1.015], [8.109, 1.55, 7.273], [0.939, 6.042, 6.055], [3.684, 2.089, 4.224], [5.688, 3.888, 0.593], [7.459, 7.007, 5.23], [0.229, 6.333, 3.512], [6.676, 8.034, 8.692], [3.65, 9.933, 1.146], [2.025, 10.496, 3.184], [8.559, 7.49, 2.568], [6.288, 0.085, 8.436], [9.961, 4.34, 6.526], [6.834, 1.183, 4.677], [2.69, 0.042, 5.655], [3.957, 7.375, 7.293], [6.716, 1.151, 10.941], [6.728, 5.909, 10.527], [10.743, 2.584, 8.464], [3.416, 10.174, 7.858], [4.96, 1.315, 1.942], [1.461, 3.098, 10.798], [8.062, 1.542, 2.264]], "Ta": [[8.682, 0.815, 3.835], [0.182, 6.833, 10.419], [3.56, 6.484, 8.99], [7.989, 7.096, 9.596], [4.971, 5.954, 0.933], [3.347, 9.043, 2.731], [1.483, 10.734, 7.374], [5.822, 4.271, 9.555], [7.907, 8.974, 1.582], [5.416, 2.707, 5.183], [7.442, 1.467, 9.105], [5.156, 0.095, 0.605]], "Zr": [[3.729, 9.172, 5.961], [1.379, 3.508, 8.916], [10.132, 10.089, 10.313], [6.991, 5.266, 4.042], [6.805, 10.952, 6.375], [4.179, 1.024, 8.25], [0.314, 2.322, 1.238], [10.022, 2.254, 6.656], [9.689, 5.307, 2.024], [3.879, 2.948, 2.389], [6.233, 7.043, 6.873], [7.641, 2.988, 0.958], [3.298, 5.487, 5.889], [0.777, 7.864, 4.933], [0.333, 9.916, 2.17], [8.66, 8.494, 4.59], [10.207, 6.149, 7.379], [2.066, 6.101, 2.517], [0.035, 4.554, 4.686], [1.753, 1.278, 4.37]]}}, "run_times": ["melt and quench on the learned potential PET-MAD-S 1.6 (with VASP's single points, to correct its pressure), 6 runs (98 to 102 atoms): 5,400 to 8,865 s each on 4 vCPUs (AMD EPYC).", "r²SCAN+rVV10 relaxation in VASP, 6 runs (98 to 102 atoms): 266 to 1,012 s each on 16 vCPUs (AMD EPYC, Intel Xeon).", "r²SCAN response to a field in VASP, 4 runs (98 to 102 atoms): 1,520 to 2,243 s each on 16 vCPUs (AMD EPYC).", "r²SCAN+rVV10 force constants in VASP, 4 runs (98 to 102 atoms): 425 to 784 s each on 16 vCPUs (AMD EPYC, Intel Xeon).", "r²SCAN+rVV10 elastic constants in VASP, 6 runs (98 to 102 atoms): 612 to 1,377 s each on 16 vCPUs (AMD EPYC, Intel Xeon).", "HSE06 levels in VASP, 4 runs (98 to 102 atoms): 181 to 383 s each on 16 vCPUs (AMD EPYC, Intel Xeon).", "r²SCAN optical spectrum in VASP, 4 runs (98 to 102 atoms): 546 to 744 s each on 16 vCPUs (AMD EPYC, Intel Xeon)."]}